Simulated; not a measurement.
{"formula": "Na7Ta(SO4)6", "space_group": "R-3", "property": "relaxed structure and formation energy", "method": {"name": "r²SCAN", "program": "dft", "known_error": "On oxides and halides in our tests, it missed measured formation enthalpies by 0.07 eV per atom and volumes by 1% on average. Its competing phases and elements may have used any of our builds. Put on one zero, their energies agreed within 0.13 meV per atom in nine of ten, but about one magnetic run in fifty ended in another state."}, "notes": ["A learned potential took the relaxation's first steps, and DFT finished it. No distortion of lower symmetry was looked for, except any that an order of spins or orbitals brings, so the crystal may be unstable against one.", "The values with spin–orbit coupling rest on a further run, with no atom moved. All the others leave it out.", "The hull is built from a list of measured and predicted phases of these elements, in the same method. Most of those were relaxed by a learned potential and then loosely by DFT, which in a few left the potential's cell as it was.", "In our tests the cohesive energies of 22 transition metals missed by 0.4 eV per atom on average, and a compound carries its elements' errors in proportion.", "A label such as Na1 counts that element's sites, in the structure's order.", "The formation energy is relative to bcc Na, bcc Ta, orthorhombic S₈ and O₂ molecules.", "Our list of phases has no other structure of this formula, so none was compared.", "In a wide-gap oxide of Ti, V, Nb, Ta, Mo or W, the gap in r²SCAN is typically 0 to 15% below the measured edge of absorption, by our tests.", "With spin–orbit coupling a gap in r²SCAN is usually too narrow, so it needn't be nearer the real one than the gap without."], "structure": {"cell": {"a": 13.948, "c": 8.846}, "sites": [["Na", "3a", 0, 0, 0], ["Na", "18f", 0.0581, 0.2773, 0.121], ["Ta", "3b", 0, 0, 0.5], ["S", "18f", 0.0266, 0.1991, 0.7343], ["O", "18f", 0.0134, 0.8487, 0.1152], ["O", "18f", 0.0156, 0.7291, 0.3132], ["O", "18f", 0.0294, 0.9019, 0.3747], ["O", "18f", 0.0855, 0.5646, 0.3843]], "relaxed_in": "r²SCAN", "before_relaxation": {"source": "a guess, made by putting other elements into another crystal's structure, and relaxing or resizing it with learned potentials", "space_group": "R-3", "cell": {"a": 14.06, "c": 8.731}, "sites": [["Na", "3a", 0, 0, 0], ["Na", "18f", 0.0563, 0.277, 0.1192], ["Ta", "3b", 0, 0, 0.5], ["S", "18f", 0.0259, 0.1991, 0.7343], ["O", "18f", 0.0134, 0.8472, 0.1125], ["O", "18f", 0.0166, 0.7304, 0.3152], ["O", "18f", 0.0295, 0.9025, 0.3736], ["O", "18f", 0.0858, 0.5633, 0.383]]}}, "values": {"formation_energy_eV_per_atom": -1.935, "energy_above_hull_meV_per_atom": 0, "cohesive_energy_eV_per_atom": 4.6, "band_gap_eV": 4.24, "gap_is_direct": false, "least_direct_gap_eV": 4.25, "density_g_per_cm3": 3.07, "volume_Å3_per_atom": 13.07, "magnetic_order": "none", "formation_energy_with_spin_orbit_eV_per_atom": -1.935, "band_gap_with_spin_orbit_eV": 4.11, "least_direct_gap_with_spin_orbit_eV": 4.12, "dimensions_of_bonding": 3, "is_polar": false, "nearest_neighbours_Å": {"S–O": 1.45, "Ta–O": 1.96, "Na–O": 2.32}, "neighbours": {"Na1": "6 O at 2.43 Å", "Na2": "6 O at 2.32 to 2.59 Å", "Ta": "6 O at 1.96 Å [TaO₆ octahedron]", "S": "4 O at 1.45 to 1.56 Å", "O1": "1 S at 1.47 Å and 3 Na (1 at 2.43, 1 at 2.49 and 1 at 2.59 Å)", "O2 and O4": "1 S at 1.45 to 1.46 Å and 2 Na at 2.32 to 2.51 Å", "O3": "1 S at 1.56 Å and 1 Ta at 1.96 Å (S–O–Ta 143°)"}, "shortest_distances_of_other_pairs_Å": {"Na–Na": 3.69}, "lowest_mixture_of_other_formulas": [{"formula": "Na2S2O7", "space_group": "P-1", "share_of_atoms": 0.724, "formation_energy_eV_per_atom": -1.748, "structure_is_from": "the Materials Project"}, {"formula": "Na2SO4", "space_group": "Fddd", "share_of_atoms": 0.184, "formation_energy_eV_per_atom": -1.969, "structure_is_from": "the Materials Project"}, {"formula": "Ta2O5", "space_group": "C2/c", "share_of_atoms": 0.092, "formation_energy_eV_per_atom": -3.09, "structure_is_by_analogy": true}], "energy_above_that_mixture_meV_per_atom": -23}, "notes_on_the_results": {"notes": ["Through its 6 O, Na1 shares edges with 6 Na, and corners with 6 S. Through its 6 O, Na2 shares edges with 3 Na, and corners with 2 Na (Na–O–Na 109°) and 6 S. Through its 6 O, Ta shares corners with 6 S. Through its 4 O, S shares corners with 7 Na and 1 Ta.", "The relaxed crystal is itself among the listed phases, one built by analogy with a form of K₇TaS₆O₂₄.", "No moments survive from a start with parallel spins.", "The band gap is indirect, from the zone-boundary point k = (0.5, 0.5, 0) to the zone-boundary point k = (0, 1, 0.5). The least direct gap lies at the zone-boundary point k = (0.5, 0.5, 0). Here k is in the reciprocal axes of the conventional cell."]}, "run_times": {"relaxation_and_ground_state": ["The learned potential PET-MAD, first guess at the structure, which DFT may not use (38 atoms): 14 s on 4 vCPUs (AMD EPYC).", "r²SCAN single point, 2 runs (38 atoms): 10 s (3×3×3 k-mesh, spin-polarised) and 15 s (5×5×5 k-mesh) on 16 vCPUs (Intel Xeon).", "r²SCAN single point (38 atoms, 3×3×3 k-mesh): 9 s on 4 vCPUs (Intel Xeon).", "r²SCAN relaxation (38 atoms, 3×3×3 k-mesh, 6 steps): 21 s on 16 vCPUs (Intel Xeon).", "r²SCAN single point with band energies, 2 runs (38 atoms, 3×3×3 k-mesh): 17 s (bands at 47 k-points) and 25 s (bands at 58 k-points) on 16 vCPUs (Intel Xeon).", "r²SCAN+SOC single point with band energies, 2 runs (38 atoms, 3×3×3 k-mesh): 32 s (bands at 9 k-points) and 35 s (with a search for the band edges over many further k-points) on 16 vCPUs (Intel Xeon).", "Together these used 43 vCPU-minutes."]}}